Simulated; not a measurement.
{"material": "amorphous SiO₂/largely crystalline HfO₂ with an oxide layer of 75% Tl and 25% Lu", "family": "dipole layers between amorphous silica and largely crystalline hafnia", "design": {"dopant": "Tl", "codopant": "Lu", "share": 25}, "added_cations_1e14_per_cm2": {"Lu": 1.81, "Tl": 5.44}, "method": "Learned potentials made this structure. NEP89 quenched the two films, and PET-MAD relaxed them, and then, with every mass set to 25 u, melted the middle of the stack at 5000 K, held it at 3200 K for 4.5 ps, cooled it to 1400 K in 9 ps and then to 100 K, and relaxed it. r²SCAN at 500 eV (PAW, Γ point, dipole correction) then relaxed it for up to 12 steps, towards 0.12 eV/Å. Atoms tagged 0 stayed where the potentials put them, and those tagged 2 moved as one body. The undoped stacks' and crystalline oxides' values were calculated beforehand in the DFT code, with the same PAW files. A threshold shift is the vacuum step of a blank, which is the same stack with a layer of HfO₂, less this stack's.", "check_against_measurements": "This method missed its check: for six elements, differences between mean shifts were 0.32 V off, where 0.25 was allowed and predicting no change gives 0.44. That supports a large change's direction, and not its size. The other quantities are unchecked. No measured shift was compared for Lu. No measured shift was compared for Tl.", "limits": "There is no silicon channel, gate metal or fixed charge, and the layer was put at the interface by hand. The potentials have no explicit long-range electrostatics. PET-MAD's energies favour large dipoles more than r²SCAN's do, so it probably exaggerates differences between layers. The slab's free faces can set its gap. The melt's height is fixed by an assumed volume for each oxide, which the added thickness mostly repeats.", "note": "This is one small glass. Its step scatters from glass to glass by 0.6 to 1.2 V, depending on the layer, so only the mean of many is a prediction. A state's shares are as the DFT code divides it among the atoms, and another division would give other shares.", "zero_of_the_shifts": "The blank only adds HfO₂ to HfO₂, which should shift nothing, yet its vacuum step lies 0.26 ± 0.05 V from that of the stack with no layer, for an unknown cause. So the zero of these shifts is unsure by about that much, and those from the blank were mostly more negative than the measured ones.", "threshold_shift_of_all_cells_V": {"mean": -0.872, "standard_error": 0.071, "cells": 125, "mean_from_the_stack_with_no_layer": -0.607}, "r2SCAN": {"vacuum_step_hafnia_less_silica_eV": -0.019, "slab_gap_eV": 3.718, "highest_filled_state_shares": {"O": 0.69, "Si": 0.0, "Hf": 0.03, "Tl": 0.26, "Lu": 0.01}, "lowest_empty_state_shares": {"O": 0.43, "Si": 0.04, "Hf": 0.15, "Tl": 0.32, "Lu": 0.05}, "threshold_shift_V": -1.836, "largest_force_left_eV_per_angstrom": 0.11, "dopants": {"Lu": {"effective_coordination_number": 4.52, "oxygen_bond_angstrom": 2.15, "share_of_its_oxygens_on_Si": 0.5, "share_of_its_oxygens_on_Hf": 0.6}, "Tl": {"effective_coordination_number": 5.03, "oxygen_bond_angstrom": 2.788, "share_of_its_oxygens_on_Si": 0.29, "share_of_its_oxygens_on_Hf": 0.75}}, "Si_O_Si_bridges": 45, "oxygens_on_one_Si": 6, "O_O_bonds": 0}, "structure_from_the_learned_potentials": {"cell_angstrom": [10.5, 10.5, 29.0], "elements": "O O O O O O O O O O Si O O Si O Si O Si Si Si O O Si O Si Si O O O O O O O O O Si Si Si Si O O O O Si Si Si Si O O O O O O Si O Si Si Si O Si Si O O O Si O O O O O O O Hf O O Hf O O O Hf Hf O Hf O Hf Hf Hf Hf O Hf O O Hf O O O Hf Hf Hf O O O O O O O O O O O O Hf Hf O Hf Hf O O O Hf O O Hf O O O O O Hf O O O O O O Hf O O Hf O O O O Hf O Tl Lu Tl Tl O O Tl Lu Tl O O O Tl", "tags": "00000010100110011001011100111000000101111111001101010010101110101011111111121122221111221121212211222221111222121122121111112121212212212211222211111111111111", "positions_angstrom": [[5.554, 1.892, 6.132], [6.562, 4.452, 5.624], [10.26, 9.547, 7.57], [0.335, 1.472, 8.688], [4.855, 10.169, 7.497], [3.696, 0.195, 5.156], [6.781, 6.106, 17.694], [0.95, 10.071, 5.243], [0.833, 9.98, 14.728], [6.982, 8.707, 7.598], [5.445, 3.518, 6.426], [4.218, 8.129, 17.116], [3.173, 0.854, 12.15], [2.313, 3.588, 6.06], [0.058, 5.784, 7.835], [4.363, 6.437, 9.452], [9.405, 7.901, 11.098], [0.138, 5.9, 6.221], [1.889, 1.726, 8.292], [4.435, 0.292, 13.032], [4.656, 7.613, 8.402], [2.917, 5.77, 8.988], [1.427, 8.644, 14.082], [8.057, 4.061, 9.73], [2.177, 0.62, 5.616], [10.296, 10.442, 8.898], [4.419, 2.935, 11.165], [1.224, 5.441, 12.588], [8.958, 1.921, 11.147], [8.821, 9.131, 5.539], [3.919, 3.954, 5.968], [5.776, 3.847, 8.016], [0.394, 7.495, 5.871], [2.238, 0.575, 7.224], [6.264, 9.827, 5.356], [5.397, 8.422, 11.249], [7.304, 8.705, 5.984], [2.979, 2.11, 11.16], [1.229, 5.879, 9.084], [5.656, 1.37, 12.842], [8.712, 0.084, 9.312], [5.754, 5.578, 9.671], [4.281, 7.266, 10.89], [0.78, 4.305, 11.574], [7.601, 5.665, 6.066], [6.919, 4.729, 8.82], [8.032, 0.661, 10.646], [4.825, 9.356, 12.404], [7.612, 5.646, 7.689], [1.724, 2.981, 11.722], [9.173, 5.46, 5.62], [6.14, 8.366, 15.419], [2.057, 3.175, 7.608], [10.387, 9.056, 6.027], [0.578, 9.767, 10.156], [5.102, 0.3, 6.012], [8.209, 8.417, 12.112], [5.566, 8.991, 8.362], [0.784, 4.623, 9.992], [0.468, 8.346, 10.948], [8.411, 3.447, 11.196], [7.103, 7.134, 5.529], [6.789, 7.73, 11.702], [1.957, 2.213, 5.194], [5.878, 2.329, 11.578], [1.336, 4.87, 5.71], [5.735, 9.335, 9.93], [0.793, 7.305, 14.906], [9.628, 4.229, 11.95], [1.087, 7.26, 9.922], [2.772, 1.64, 9.633], [8.028, 10.036, 11.825], [5.076, 9.97, 16.159], [9.461, 4.994, 15.158], [4.587, 7.204, 20.183], [1.284, 7.202, 22.312], [9.499, 5.159, 17.893], [6.716, 3.174, 17.611], [8.284, 5.836, 23.787], [10.034, 4.537, 23.416], [4.786, 1.953, 22.315], [4.786, 5.834, 23.784], [8.088, 4.546, 16.525], [6.736, 8.605, 19.154], [3.322, 1.188, 18.779], [5.62, 6.637, 16.123], [6.532, 9.786, 23.414], [6.537, 4.54, 23.414], [4.172, 0.267, 14.574], [6.038, 10.312, 19.758], [6.532, 8.313, 22.022], [8.264, 3.799, 20.141], [1.283, 1.951, 22.316], [8.852, 2.677, 16.361], [1.283, 8.642, 23.837], [8.282, 0.584, 23.791], [2.544, 7.221, 16.283], [6.482, 6.639, 19.586], [10.032, 9.788, 23.415], [3.035, 3.063, 22.03], [10.034, 3.063, 22.028], [8.281, 8.643, 23.834], [4.787, 3.393, 23.841], [1.429, 0.844, 18.893], [2.808, 6.189, 18.21], [1.653, 8.566, 17.583], [3.241, 0.501, 16.931], [4.78, 0.584, 23.786], [10.034, 8.313, 22.024], [3.034, 8.314, 22.024], [6.584, 1.402, 10.419], [8.283, 7.201, 22.309], [9.735, 5.072, 19.848], [7.568, 1.204, 19.419], [4.783, 7.202, 22.31], [3.035, 4.537, 23.417], [9.397, 0.091, 17.098], [1.285, 5.832, 23.785], [4.972, 1.821, 20.198], [3.065, 4.819, 19.611], [8.698, 7.944, 13.543], [3.306, 3.206, 18.502], [7.753, 1.243, 17.264], [3.83, 5.822, 15.627], [8.285, 3.394, 23.841], [8.403, 6.728, 20.207], [10.031, 5.784, 21.829], [6.631, 5.176, 15.254], [8.284, 1.951, 22.316], [3.998, 9.842, 19.591], [1.283, 3.391, 23.844], [3.026, 0.535, 21.83], [5.277, 4.75, 19.68], [3.034, 5.786, 21.83], [10.03, 0.535, 21.831], [2.958, 8.108, 19.227], [4.784, 8.642, 23.838], [6.531, 0.536, 21.83], [6.463, 3.151, 19.572], [1.128, 4.393, 19.899], [1.281, 0.583, 23.789], [6.536, 5.785, 21.827], [6.537, 3.064, 22.027], [3.032, 9.789, 23.415], [5.67, 0.473, 17.892], [4.594, 3.098, 15.882], [9.964, 6.192, 13.67], [3.823, 5.535, 13.072], [8.693, 8.261, 16.335], [6.818, 0.499, 15.693], [1.414, 7.461, 20.241], [9.917, 9.481, 19.635], [1.079, 10.47, 16.893], [9.101, 0.985, 14.227], [6.974, 3.478, 11.979], [2.949, 8.334, 14.57], [1.122, 8.447, 12.444], [0.728, 3.686, 16.734]]}, "structure_after_r2SCAN": {"cell_angstrom": [10.5, 10.5, 29.0], "elements": "O O O O O O O O O O Si O O Si O Si O Si Si Si O O Si O Si Si O O O O O O O O O Si Si Si Si O O O O Si Si Si Si O O O O O O Si O Si Si Si O Si Si O O O Si O O O O O O O Hf O O Hf O O O Hf Hf O Hf O Hf Hf Hf Hf O Hf O O Hf O O O Hf Hf Hf O O O O O O O O O O O O Hf Hf O Hf Hf O O O Hf O O Hf O O O O O Hf O O O O O O Hf O O Hf O O O O Hf O Tl Lu Tl Tl O O Tl Lu Tl O O O Tl", "tags": "00000010100110011001011100111000000101111111001101010010101110101011111111121122221111221121212211222221111222121122121111112121212212212211222211111111111111", "positions_angstrom": [[5.554, 1.892, 6.132], [6.562, 4.452, 5.624], [10.26, 9.547, 7.57], [0.335, 1.472, 8.688], [4.855, 10.169, 7.497], [3.696, 0.195, 5.156], [6.197, 5.697, 17.67], [0.95, 10.071, 5.243], [0.314, 9.811, 14.783], [6.982, 8.707, 7.598], [5.445, 3.518, 6.426], [3.656, 7.724, 17.212], [3.131, 0.786, 12.063], [2.313, 3.588, 6.06], [0.058, 5.784, 7.835], [4.345, 6.431, 9.442], [9.362, 7.855, 11.011], [0.138, 5.9, 6.221], [1.889, 1.726, 8.292], [4.335, 0.234, 13.028], [4.656, 7.613, 8.402], [2.902, 5.766, 8.958], [1.096, 8.563, 14.169], [8.026, 4.02, 9.731], [2.177, 0.62, 5.616], [10.296, 10.442, 8.898], [4.401, 2.903, 11.19], [1.096, 5.36, 12.686], [8.928, 1.857, 11.13], [8.821, 9.131, 5.539], [3.919, 3.954, 5.968], [5.776, 3.847, 8.016], [0.394, 7.495, 5.871], [2.238, 0.575, 7.224], [6.264, 9.827, 5.356], [5.332, 8.399, 11.228], [7.304, 8.705, 5.984], [2.962, 2.087, 11.142], [1.222, 5.887, 9.104], [5.578, 1.302, 12.884], [8.696, 0.083, 9.274], [5.747, 5.58, 9.655], [4.214, 7.254, 10.865], [0.738, 4.274, 11.596], [7.601, 5.665, 6.066], [6.919, 4.729, 8.82], [7.997, 0.605, 10.624], [4.789, 9.3, 12.422], [7.612, 5.646, 7.689], [1.701, 2.956, 11.693], [9.173, 5.46, 5.62], [5.381, 7.889, 15.26], [2.057, 3.175, 7.608], [10.387, 9.056, 6.027], [0.548, 9.75, 10.161], [5.102, 0.3, 6.012], [8.144, 8.321, 12.008], [5.566, 8.991, 8.362], [0.77, 4.645, 10.022], [0.426, 8.326, 10.968], [8.362, 3.37, 11.189], [7.103, 7.134, 5.529], [6.724, 7.661, 11.577], [1.957, 2.213, 5.194], [5.837, 2.26, 11.624], [1.336, 4.87, 5.71], [5.673, 9.35, 9.928], [0.477, 7.142, 14.85], [9.574, 4.164, 11.928], [1.104, 7.258, 9.953], [2.791, 1.641, 9.605], [7.975, 9.944, 11.758], [4.366, 9.524, 16.089], [8.862, 4.807, 15.124], [3.905, 6.695, 20.175], [0.613, 6.661, 22.307], [8.85, 4.654, 17.875], [6.085, 2.773, 17.612], [7.612, 5.296, 23.783], [9.363, 3.996, 23.412], [4.115, 1.412, 22.31], [4.115, 5.293, 23.779], [7.459, 4.192, 16.427], [6.072, 8.145, 19.171], [2.738, 0.781, 18.764], [4.972, 6.235, 16.143], [5.861, 9.245, 23.409], [5.866, 4.0, 23.41], [3.879, 0.198, 14.524], [5.387, 9.867, 19.722], [5.861, 7.772, 22.017], [7.614, 3.352, 20.149], [0.612, 1.41, 22.311], [8.089, 2.314, 16.166], [0.612, 8.101, 23.832], [7.611, 0.043, 23.786], [1.964, 6.91, 16.365], [5.838, 6.173, 19.564], [9.361, 9.247, 23.41], [2.364, 2.522, 22.025], [9.363, 2.522, 22.024], [7.61, 8.102, 23.829], [4.116, 2.853, 23.836], [0.853, 0.467, 18.957], [2.17, 5.789, 18.187], [1.034, 8.184, 17.691], [2.592, 0.128, 16.889], [4.109, 0.043, 23.782], [9.363, 7.772, 22.02], [2.363, 7.774, 22.02], [6.543, 1.349, 10.449], [7.612, 6.66, 22.304], [9.084, 4.608, 19.835], [6.887, 0.768, 19.387], [4.112, 6.661, 22.305], [2.364, 3.996, 23.412], [8.819, -0.117, 17.17], [0.614, 5.292, 23.78], [4.318, 1.364, 20.19], [2.426, 4.434, 19.613], [8.542, 7.78, 13.444], [2.696, 2.808, 18.509], [7.084, 0.866, 17.234], [3.169, 5.521, 15.565], [7.614, 2.853, 23.836], [7.752, 6.248, 20.188], [9.36, 5.244, 21.824], [5.945, 4.795, 15.205], [7.613, 1.41, 22.311], [3.36, 9.416, 19.604], [0.612, 2.85, 23.839], [2.355, -0.005, 21.825], [4.648, 4.318, 19.62], [2.363, 5.245, 21.825], [9.358, -0.006, 21.826], [2.303, 7.685, 19.326], [4.112, 8.101, 23.833], [5.86, -0.005, 21.825], [5.82, 2.707, 19.572], [0.489, 3.958, 19.823], [0.61, 0.042, 23.784], [5.864, 5.245, 21.822], [5.866, 2.523, 22.022], [2.361, 9.248, 23.41], [4.987, 0.033, 17.841], [3.812, 2.76, 16.003], [9.664, 5.945, 13.697], [3.742, 5.408, 13.091], [7.878, 8.156, 16.062], [6.328, -0.199, 15.75], [0.737, 6.926, 20.24], [9.148, 8.872, 19.592], [0.437, 10.095, 17.005], [8.672, 0.833, 14.254], [6.947, 3.402, 11.998], [2.558, 8.377, 14.89], [1.018, 8.44, 12.486], [0.073, 3.181, 16.925]]}, "run_times": ["melt and quench of 2 cells with the learned potential PET-MAD, 64 runs (158 atoms): 1,978 to 5,809 s each on 4 vCPUs (AMD EPYC, Intel Xeon).", "r²SCAN relaxation, 126 runs (158 atoms): 113 to 1,008 s each on 16 vCPUs (AMD EPYC, Intel Xeon).", "HSE06 single point, 3 runs (158 atoms): 393 to 486 s each on 16 vCPUs (AMD EPYC)."]}